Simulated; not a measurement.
{"property": "formation energy and charge levels of a defect in a 2D semiconductor or insulator", "host": "monolayer HfSe₂ (1T)", "formula": "HfSe2", "defect": "an adatom of W", "symbol": "W_ad", "series": ["Adatoms on monolayer HfSe₂, with what is put in changing", "Monolayers with W as an adatom, with the host changing"], "method": "Plane-wave PAW DFT in our DFT code, on a free-standing monolayer that repeats only in its plane, with no symmetry and no vibrations. r²SCAN+rVV10 made 121 rough relaxations in a cell of 36 sites at one k-point, from different sites, remade bonds, random moves and net spins, and from the lowest neutral shapes among 120 relaxations in a learned potential. The search had no starts from the learned potential PET-MAD. In 3,051 other cases its starts gave a neutral form over 0.1 eV (4% of a typical gap) below the other first starts' in 1.0%, and such a form of another defect in 2.4%. That test covered only neutral states. r²SCAN+rVV10 relaxed the lowest few at each charge in the main cell of 108 sites at Γ, and HSE06, which has no dispersion here, relaxed the lowest few of those, and each charge's shape at the next. r²SCAN+rVV10 also tried HSE06's lowest. rev-vdW-DF2 relaxed only r²SCAN+rVV10's lowest, or failing that HSE06's. Each of these three functionals has its own lattice, which is held. Forces were brought under 0.025 eV/Å. The charges from −2 to +2 were tried. The screened hybrid is a single point on HSE06's structure. It is r²SCAN with a share of exact exchange that follows the sheet's calculated screening, from 8% at short range to 100% at long range. Spin–orbit coupling is only in the values that name it, which are single points with any moment along the normal. Each listed charge's lowest state in the main cell was tested by our DFT code's search for lower electronic states. A charged cell is corrected to a lone defect by our own form of the dielectric-slab correction (after Komsa and others, Phys. Rev. X 4, 031044), with r²SCAN+rVV10's static polarisabilities and the far atoms' potentials.", "lab_check_and_known_error": "This kind missed its lab check for levels, sites and ionisation energies, and passed it for the type of doping. The levels were measured by tunnelling in Mo and W dichalcogenides on substrates, while these sheets are free, and are themselves uncertain by 0.1 to 0.35 eV. With spin–orbit shifts added, HSE06's one-electron levels missed 21 measured depths by 0.30 eV on average (14% of the gap, against a mark of 10%), mostly by being shallower, and ordered 87% of clearly different pairs rightly. Its charge transition levels missed 12 by 0.29 eV (15%), the screened hybrid's by 0.27 (14%), and both ordered only 55% rightly. HSE06 had the measured type of doping in 24 of 26 cases, and the site, shape or spin in 10 of 14, some of them measured on thicker crystals, and two hosts' ionisation energies missed by 3% on average. Before doubtful measurements were set aside those were 25 of 29, 10 of 15 and, for three hosts, 6%. No formation energy was checked against a measurement. In r²SCAN+rVV10, and mostly in Mo and W dichalcogenides, a cell about twice as large moved formation energies and levels by 0.02 eV on average (under 1% of the mean energy or gap), though a shallow carrier's can move by 0.2. In that functional VASP repeated 49 formation energies to 0.02 eV on average (0.7% of their mean size), and 99 levels to under 0.01 eV (0.3% of the gap). In 59 cases from across this kind, a search with three times the starts found an HSE06 state that was over 0.1 eV lower (4% of a typical gap) at 10 of 195 charges, by up to 0.85 eV, though at none in a Mo or W dichalcogenide.", "definitions": "A defect counts as named while its guests stay near their sites and no other atom leaves its own by most of a bond. Other defects of the same atoms, such as swaps, weren't searched in full. Charge transition levels are thermodynamic, between the lowest shapes and spins found at each charge, and include the weakly screened energy of charging a sheet in vacuum. Of the band gaps, only the screened hybrid's and G₀W₀'s have that energy too, so a level just beyond another method's edge (a negative depth) can be inside a free sheet's gap. The screened hybrid's depths can be a few tenths of an eV too large, as its gap is mostly wider than G₀W₀'s and lacks spin–orbit coupling. A substrate or a dielectric would narrow the gap, and make donors and acceptors shallower. A carrier spreads over the cell if its mean weight on the outer half of the atoms is over 60% of that on all. A charge that is only such a carrier isn't counted, and a method that doesn't hold a charge has no value for its levels. A defect that is positive at mid-gap acts as a donor, and one that is negative as an acceptor, while a neutral one may still be a deep trap. There two charges are given where a level lies within 0.1 eV, and a neutral defect's spread carrier counts as given up. The screening length is 2π times the in-plane polarisability. One-electron levels are Kohn–Sham eigenvalues above that method's valence band, aligned by the far atoms with no charge correction. They're among the ten bands on either side of the last filled one, less those that spread over the cell. Without spin or spin–orbit coupling each holds two electrons. HSE06's solid reservoirs have r²SCAN+rVV10's cells, which are scaled to its own minimum unless they hold layers, chains or molecules. In a limit that is rich in one of the host's elements, the monolayer sets the other's, and no further compound is considered. A method in which the monolayer is unstable against its elements has no such limits. Heights count from the bent sheet, and nearest atoms are in Å from the defect's middle, with z along the normal. Moments are Hirshfeld's. A small v is a vacancy.", "notes": ["At the charge -2, HSE06 didn't hold a further electron at the defect."], "host_values": {"lattice_constants_Å": {"HSE06": [3.771], "r²SCAN+rVV10": [3.755], "rev-vdW-DF2": [3.75]}, "bonds_in_HSE06_Å": {"Hf–Se": [2.68]}, "band_gap_eV": {"HSE06": 1.36, "screened hybrid": 2.06, "r²SCAN+rVV10": 0.95, "rev-vdW-DF2": 0.57, "r²SCAN+rVV10 with spin–orbit coupling": 0.78, "G₀W₀ from r²SCAN, on HSE06's structure": 2.03}, "valence_band_from_the_vacuum_eV": {"HSE06": -6.14, "screened hybrid": -6.49, "r²SCAN+rVV10": -5.9, "rev-vdW-DF2": -5.69, "r²SCAN+rVV10 with spin–orbit coupling": -5.71}, "static_screening_length_in_r²SCAN+rVV10_Å": 133.8, "formation_energy_eV_per_formula_unit": {"HSE06": -4.65, "r²SCAN+rVV10": -4.4, "rev-vdW-DF2": -3.82}}, "formation_energy_when_neutral_eV": {"caution": "Some of these results are doubtful; see the notes after them.", "from bcc W": {"HSE06": 4.08, "r²SCAN+rVV10": 4.17, "rev-vdW-DF2": 3.72}, "notes_on_the_results": {"caution": ["The defect overlaps its images, so this value depends on the cell's size. In r²SCAN+rVV10 it moves by +0.17 eV from Γ to the zone's boundary."]}}, "energy_released_as_the_free_neutral_atom_joins_the_sheet_eV": {"HSE06": 3.58, "r²SCAN+rVV10": 4.18, "rev-vdW-DF2": 5.02}, "agreement_of_the_methods": "HSE06, r²SCAN+rVV10 and rev-vdW-DF2 agree on the sign of the formation energy from the elements, and span 0.45 eV, or 11% of the largest. HSE06, screened hybrid, r²SCAN+rVV10 and rev-vdW-DF2 agree on its charge at mid-gap. From the vacuum, the 4 functionals' (+2/+1) levels span 0.20 eV, or 15% of HSE06's gap. From the vacuum, the 4 functionals' (+1/0) levels span 0.04 eV, or 3% of HSE06's gap. From the vacuum, the 2 functionals' (0/-1) levels span 0.03 eV, or 2% of HSE06's gap. From the vacuum, the 4 functionals' (+2/0) levels span 0.11 eV, or 8% of HSE06's gap.", "states": [{"charge": 2, "method": "HSE06", "net_spin_μB": 0, "structure": "One W lies 1.51 Å from the sheet's middle plane, in line with a site of Se on the sheet's far side along the normal, with 4 Se at 2.41 (×3) and 2.63 Å and 3 Hf at 2.88 Å. The sheet bends by 0.1 Å across the cell.", "Bader_charges_e": ["W +0.69"], "charge_correction_eV": 1.85, "nearest_atoms": ["W 0.00 0.00 1.65", "Se 2.08 1.21 1.82", "Se 0.01 -2.41 1.82", "Se -2.09 1.20 1.82", "Se 0.00 0.00 -0.98", "Hf 2.09 -1.22 0.09", "Hf 0.01 2.42 0.09", "Hf -2.10 -1.20 0.10"], "next_states_found": [{"higher_by_eV": {"HSE06": 0.58}, "net_spin_μB": 2, "structure": "One W lies 0.59 Å beyond the sheet's outer plane of atoms, in line with a site of Se on the sheet's far side along the normal, with 3 Se at 2.38 Å and 3 Hf at 3.02, 3.05 and 3.07 Å."}]}, {"charge": 1, "method": "HSE06", "net_spin_μB": 1, "structure": "One W lies 0.57 Å beyond the sheet's outer plane of atoms, in line with a site of Se on the sheet's far side along the normal, with 3 Se at 2.40 and 2.42 (×2) Å and 3 Hf at 2.85 (×2) and 3.19 Å.", "largest_moments_μB": ["W 0.61", "Se 0.08", "Se 0.08", "Hf 0.07"], "Bader_charges_e": ["W +0.56"], "charge_correction_eV": 0.5, "nearest_atoms": ["W 0.00 0.00 2.19", "Se 2.06 1.19 1.81", "Se -0.17 -2.37 1.75", "Se -2.14 1.04 1.76", "Hf 1.68 -1.06 0.14", "Hf -0.08 1.98 0.14", "Hf -1.98 -1.14 -0.04", "Se -0.08 -0.04 -1.61"], "next_states_found": [{"higher_by_eV": {"HSE06": 0.1}, "net_spin_μB": 1, "structure": "One W lies 0.35 Å beyond the sheet's outer plane of atoms, in line with a site of Se on the sheet's far side along the normal, with 4 Se at 2.43 (×3) and 3.31 Å and 3 Hf at 2.91 Å. The sheet bends by 0.2 Å across the cell."}]}, {"charge": 0, "method": "HSE06", "net_spin_μB": 0, "structure": "One W lies 0.55 Å beyond the sheet's outer plane of atoms, in line with a site of Se on the sheet's far side along the normal, with 3 Se at 2.44 Å and 3 Hf at 2.87 Å.", "Bader_charges_e": ["W +0.40"], "nearest_atoms": ["W 0.00 0.00 2.20", "Se 2.08 1.20 1.78", "Se 0.00 -2.40 1.78", "Se -2.08 1.20 1.78", "Hf 0.00 2.04 0.18", "Hf 1.76 -1.01 0.18", "Hf -1.76 -1.01 0.18", "Se 0.00 0.00 -1.58"]}, {"charge": -1, "method": "HSE06", "net_spin_μB": 1, "structure": "One W lies 0.55 Å beyond the sheet's outer plane of atoms, in line with a site of Se on the sheet's far side along the normal, with 3 Se at 2.44 (×2) and 2.45 Å and 3 Hf at 2.84 and 2.88 (×2) Å.", "largest_moments_μB": ["W 0.69", "Se 0.06"], "Bader_charges_e": ["W +0.30"], "charge_correction_eV": 0.38, "nearest_atoms": ["W 0.00 0.00 2.21", "Se -0.03 -2.39 1.77", "Se 2.06 1.23 1.78", "Se -2.09 1.21 1.79", "Hf 1.75 -1.01 0.22", "Hf -1.77 -1.01 0.18", "Hf -0.01 2.04 0.17", "Se 0.00 0.00 -1.57"], "next_states_found": [{"higher_by_eV": {"HSE06": 0.54}, "net_spin_μB": 3, "structure": "One W lies 0.61 Å beyond the sheet's outer plane of atoms, in line with a site of Se on the sheet's far side along the normal, with 3 Se at 2.45 Å and 3 Hf at 2.91 (×2) and 3.08 Å."}]}], "lowest_neutral_shapes_of_the_search": [{"method": "r²SCAN+rVV10, roughly, in the small cell", "above_the_lowest_eV": 0.0, "net_spin_μB": 0, "structure": "One W lies 0.51 Å beyond the sheet's outer plane of atoms, in line with a site of Se on the sheet's far side along the normal, with 3 Se at 2.43 Å and 3 Hf at 2.84 (×2) and 2.86 Å."}, {"method": "r²SCAN+rVV10, roughly, in the small cell", "above_the_lowest_eV": 0.62, "net_spin_μB": 0, "structure": "One W lies 1.46 Å from the sheet's middle plane, in a hollow, with 3 Se at 2.42 (×2) and 2.45 Å and 5 Hf at 2.54, 3.31 (×2) and 3.99 (×2) Å. Of the host's atoms, these have drawn apart: Hf–Se from 2.67 to 3.23 Å, Hf–Se from 2.67 to 4.01 Å and Hf–Se from 2.67 to 4.02 Å."}, {"method": "r²SCAN+rVV10, roughly, in the small cell", "above_the_lowest_eV": 1.15, "net_spin_μB": 0, "structure": "One W lies 0.69 Å beyond the sheet's outer plane of atoms, in line with a site of Hf along the normal, with 3 Se at 2.43 Å and 1 Hf at 2.45 Å."}, {"method": "r²SCAN+rVV10, roughly, in the small cell", "above_the_lowest_eV": 1.43, "net_spin_μB": 4, "structure": "One W lies 0.56 Å beyond the sheet's outer plane of atoms, in a hollow, with 3 Se at 2.40 and 2.51 (×2) Å and 3 Hf at 2.66 and 3.93 (×2) Å. Of the host's atoms, these have drawn apart: Hf–Se from 2.67 to 3.98 Å."}], "run_times": ["r²SCAN+rVV10 single point in our DFT code (36 atoms): 17 s on 4 vCPUs (AMD EPYC).", "r²SCAN+rVV10 rough relaxations of the search, up to eight in turn, in our DFT code, 23 runs (37 atoms): 113 to 5,023 s each on 4 vCPUs (AMD EPYC 9755).", "relaxations with a learned potential, and not DFT (37 atoms): 9 s on one shared H100.", "r²SCAN+rVV10 single point in our DFT code, 5 runs (108 to 109 atoms): 53 to 353 s each on 16 vCPUs (AMD EPYC, AMD EPYC 9755, Intel Xeon 6975P-C).", "r²SCAN+rVV10 relaxation in our DFT code, 13 runs (109 atoms): 259 to 818 s each on 16 vCPUs (AMD EPYC 9755).", "HSE06 single point in our DFT code (108 atoms): 14 s on one H200.", "HSE06 relaxation in our DFT code, 12 runs (109 atoms): 16 to 49 s each on one H100.", "HSE06 search for a lower electronic state in our DFT code, 4 runs (109 atoms): 55 to 124 s each on one H100.", "r²SCAN+rVV10 search for a lower electronic state in our DFT code, 3 runs (109 atoms): 687 to 1,825 s each on 16 vCPUs (AMD EPYC 9755).", "screened hybrid single point in our DFT code (108 atoms): 35 s on one H200.", "screened hybrid single point with a search for a lower electronic state in our DFT code, 4 runs (109 atoms): 71 to 214 s each on one H100.", "rev-vdW-DF2 single point in our DFT code (108 atoms): 38 s on 16 vCPUs (AMD EPYC).", "rev-vdW-DF2 relaxation with a search for a lower electronic state in our DFT code, 4 runs (109 atoms): 199 to 695 s each on 16 vCPUs (AMD EPYC 9755).", "r²SCAN+rVV10 spin–orbit single point in our DFT code (108 atoms): 21 s on one H100.", "r²SCAN+rVV10 spin–orbit single point with a search for a lower electronic state in our DFT code, 3 runs (109 atoms): 27 to 51 s each on one H100."]}